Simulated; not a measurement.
{"formula": "MnNi2InN", "space_group": "P4/mmm", "property": "magnetic ground state among collinear orders", "method": {"name": "r²SCAN", "program": "dft", "known_error": "On metals of V to Ni other than oxides and halides in our tests, it told rightly whether a magnet has a net moment or is an antiferromagnet in 82 of 96, made strong magnets' net moments 14% too large on average, and gave moments to 13 of 22 that have no magnetic order. Its competing phases and elements may have used any of our builds. Put on one zero, their energies agreed within 0.13 meV per atom in nine of ten, but about one magnetic run in fifty ended in another state."}, "notes": ["The moments are spins alone, and a site's is that within a sphere whose radius is about 0.4 of its atom's shortest bond.", "Plain r²SCAN's moments in the antiferromagnetic metals that we tested were about right where the measured ones are large, but 1 to 2 μB too high where those are about 2 μB or less. Plain r²SCAN also gives moments, small or large, to many metals that have no magnetic order."], "caution": "Some of these results are doubtful; see the notes after them.", "structure": {"cell": {"a": 3.946, "c": 3.841}, "sites": [["Mn", "1a", 0, 0, 0], ["Ni", "2e", 0, 0.5, 0.5], ["In", "1c", 0.5, 0.5, 0], ["N", "1b", 0, 0, 0.5]], "relaxed_in": "r²SCAN", "starting_structure": "a calculated one from the Alexandria database"}, "values": {"magnetic_order": "antiferromagnetic", "kind_of_order_is_decided_in_this_method": true, "net_moment_μB_per_formula_unit": 0.0, "site_moments_μB": {"Mn": [2.86, -2.86], "In": [0.04, -0.04]}, "list_of_orders": [{"order": "the ground state's order (spins opposed in all of the Mn–Mn pairs at 3.88 Å and none at 3.93 Å)", "energy_meV_per_magnetic_atom": -53}, {"order": "spins opposed in all of the Mn–Mn pairs at 3.88 Å and half at 3.93 Å", "energy_meV_per_magnetic_atom": -29}, {"order": "parallel spins", "energy_meV_per_magnetic_atom": 0}, {"order": "spins opposed in all of the Mn–Mn pairs at 3.88 Å and all at 3.93 Å", "energy_meV_per_magnetic_atom": 26}]}, "ground_state": {"method": "r²SCAN", "program": "dft", "energy_above_hull_meV_per_atom": 112}, "notes_on_the_results": {"notes": ["By their coarse meshes of k-points, the list's energies can be several meV off.", "Spins are opposed in all of the Mn–Mn pairs at 3.84 Å and in none at 3.95 Å. The spins form alternating (001) layers, 3.8 Å apart. The pairs that N bridges at over 140° are Mn–N–Mn at 3.84 Å (180°), all opposed.", "This is the lowest state found from seven collinear starts. The list's distances and energies, per Mn, are from rougher runs with fewer k-points, on the structure relaxed from parallel spins. With the two compared states relaxed and with the full k-points, this state lies 55 meV per Mn below parallel spins. The list leaves out further states, from +31 up."]}}